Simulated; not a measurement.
{"formula": "ZnAl", "space_group": "P4/nmm", "property": "optical response and colour of a metal", "method": {"name": "r²SCAN", "program": "dft", "known_error": "In our tests on 21 metals, its reflectance near 633 nm missed the measured one by 4 percentage points in the median, but by 19 to 28 in copper, TiN and AuAl₂, and in an earlier test by 38 in VN."}, "notes": ["The spectrum is that of independent particles, without local fields or spin–orbit coupling. The free electrons' damping isn't calculated, but taken as 0.1 eV. The transitions between bands are smeared by 0.1 eV, and their lifetimes, which would smooth peaks and dips, are left out.", "A reflectance is a flat surface's at normal incidence, and the colour is that of its mirror reflection in daylight. They and ε are means over polarisations. The film is free-standing and has that mean ε, and the sunlight is AM1.5G. The sphere is far smaller than the wavelength, and a value for a range is a mean over photon energy. The dip is the lowest clear local minimum from 390 to 750 nm, and its place is only rough.", "The lowest plasmon is taken as the first energy at which ε₁ rises through zero with an ε₂ under 2, or under 5 if that zero is sharp. The strongest peak of energy loss can lie far higher. Over 8 eV ε₁ often grazes zero, so the plasmon can be many eV wide, and another zero could have counted. Its energy hasn't been tested against measurement."], "structure": {"origin_choice": 2, "cell": {"a": 2.792, "c": 7.773}, "sites": [["Zn", "2c", 0.25, 0.25, 0.1188], ["Al", "2c", 0.25, 0.25, 0.6326]], "relaxed_in": "r²SCAN", "starting_structure": "a calculated one from the Alexandria database"}, "values": {"unscreened_plasma_energy_of_free_electrons_eV": 10.4, "least_unscreened_plasma_energy_over_polarisations_eV": 9.02, "polarisation_of_plasmon_and_onset": "across c", "lowest_plasmon_eV": 14.36, "interband_onset_eV": null, "reflectance_percent": {"450 nm": 86, "550 nm": 81, "633 nm": 74, "650 nm": 74}, "permittivity_at_633_nm": {"ε1": -21, "ε2": 34}, "dip_in_reflectance": {"wavelength_nm": 650, "reflectance_percent": 74}, "interband_ε2": {"0.5 eV": 93, "0.75 eV": 139, "1 eV": 71, "1.25 eV": 32, "1.5 eV": 17, "2 eV": 35, "3 eV": 10, "5 eV": 1.5}, "plasmonic_quality_−ε1/ε2_at_633_nm": 0.62, "colour_CIELAB": {"L*": 92, "a*": -2, "b*": -4, "C*": 4}, "sunlight_absorbed_by_an_opaque_piece_percent": 13, "daylight_through_a_10_nm_film_percent": 8, "width_of_hyperbolic_range_eV": 0.0, "absorption_of_a_small_sphere_in_water_um2_per_um3": {"400 to 700 nm": 4.6, "700 to 1350 nm": 0.83}, "mean_interband_ε2_from_800_to_2500_nm": 72}, "ground_state": {"method": "r²SCAN", "program": "dft", "energy_above_hull_meV_per_atom": 22, "magnetic_order": "none"}, "notes_on_the_results": {"notes": ["The free electrons' plasma energy is 10.40 eV (11.0 across c and 9.0 along c). The plasmon is given for light polarised across c, where the crystal conducts best. With the transitions between bands, the lowest plasmon lies at 14.36 eV, where that polarisation's ε₁ rises through zero and ε₂, with the free electrons' part, is 0.39.", "Up to 8 eV, the mean ε₂ of the transitions between bands has local peaks of 140 at 0.8 eV and 35 at 2.1 eV. For light polarised across c, the ε₂ of the transitions between bands is already over 1 at 0.3 eV, the lowest energy that is looked at, so no onset is given. A clear window, in which it stays under 1 just above the plasmon, is looked for only where the plasmon lies under 5 eV.", "At 633 nm, depending on the polarisation, it reflects 76% across c and 70% along c, a contrast of 6 points.", "Between 0.5 and 5 eV, a small sphere of it in water absorbs with its most prominent peak at 1.88 eV, where its cross-section for each volume is 5.4 μm² per μm³ and ε is −16 + 29i for the polarisation that absorbs most. By 5 eV that cross-section has risen further, to 31. The sphere's plasmon needs ε₁ near −3.5 and a small ε₂."]}, "run_times": {"this_property": ["r²SCAN single point with independent-particle optics (4 atoms, 968 k-points, 484-point k-mesh for the optics, 36 bands, k·p interpolation between the k-points): 30 s on 4 vCPUs (AMD EPYC)."]}}